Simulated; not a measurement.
{"formula": "CaPd5", "space_group": "P6/mmm", "property": "surface energy and work function", "of": {"face": "(1 0 -1 1)", "terminations": ["CaPd2, with Pd at 1.06 Å beneath it as cut", "Pd, with Pd at 0.53 Å and Pd at 1.06 Å beneath it as cut"]}, "method": {"name": "r²SCAN on a slab", "program": "dft", "known_error": "In our r²SCAN tests, work functions were 0.2 eV too low on average and up to 0.7 (37 faces of 16 crystals), and five elements' mean surface energies within 21% of measurement; compounds' are untested."}, "notes": ["The surface stress is rough: in our test on one face of a metal, it went from 0.8 to 1.9 N/m with the mesh and the thickness.", "The cut breaks 26.7 Ca–Pd (3.06 to 3.45 Å) and 26.7 Pd–Pd (2.65 to 3.06 Å) bonds per nm², for the two new faces together.", "The slab's two sides differ, so its energy and stress are their means, and any pair of numbers is in the order of the terminations.", "The slab is bare and stoichiometric. A learned potential (PET-OMat) chose its cut and starting positions, from which r²SCAN relaxed it, with its middle held. A reconstruction may have been missed, and no other thickness was tried."], "caution": "The crystal's structure or ground state is in some doubt; see the notes after the results.", "values": {"mean_surface_energy_J_per_m2": 1.48, "work_function_eV": [4.11, 4.57], "mean_tensile_surface_stress_averaged_over_directions_N_per_m": 1.3, "outer_atoms_move_out_from_slab_middle_A": [{"Ca": -0.44, "Pd": -0.01}, {"Pd": -0.24}]}, "structure": {"cell": {"a": 5.298, "c": 4.417}, "sites": [["Ca", "1a", 0, 0, 0], ["Pd", "2c", "1/3", "2/3", 0], ["Pd", "3g", 0.5, 0, 0.5]], "relaxed_in": "r²SCAN", "starting_structure": "a calculated one from the Materials Project", "slab": {"atoms": 30, "thickness_A": 15.9, "surface_cell": {"a": 5.3, "b": 6.9, "gamma": 67.4}}}, "ground_state": {"method": "r²SCAN", "program": "dft", "energy_above_hull_meV_per_atom": 8, "magnetic_order": "none"}, "notes_on_the_results": {"notes": ["Another cut of this face gives 1.48 J/m², as the mean of its two sides.", "Another cut of this face gives 1.49 J/m².", "The remaining notes are on the crystal's structure and ground state.", "Learned potentials relaxed some other structures of this formula and put them higher, and DFT didn't calculate them, so one may still be lower."]}, "run_times": {"this_property": ["The learned potential PET-OMat, first guess at the structure, which DFT may not use (6 atoms): 9 s on 4 vCPUs (AMD EPYC).", "The learned potential PET-OMat, screening and relaxations of candidate slabs, 3 runs (at most 112 atoms): from 44 s (1 face) to 5.9 min (12 faces) on 16 vCPUs, summing to 7.9 min.", "r²SCAN relaxation in a fixed cell (18 atoms, 63 k-points, cell with vacuum, 4 steps): 48 s on 4 vCPUs (AMD EPYC 9R45).", "r²SCAN relaxation in a fixed cell, 4 runs (cell with vacuum): from 21 s (24 atoms, 49 k-points, 5 steps) to 3.1 min (60 atoms, 21 k-points, 5 steps) on 16 vCPUs (AMD EPYC), summing to 6.3 min.", "r²SCAN single point, 4 runs: from 14 s (6 atoms, 1,815 k-points) to 2.5 min (18 atoms, 143 k-points, cell with vacuum) on 4 vCPUs, summing to 4.5 min.", "r²SCAN single point, 5 runs: from 23 s (24 atoms, 121 k-points, cell with vacuum) to 3.7 min (60 atoms, 55 k-points, cell with vacuum) on 16 vCPUs (AMD EPYC), summing to 9.3 min.", "Together these used 6.6 vCPU-hours.", "These runs were for 5 cuts of its faces together."]}}